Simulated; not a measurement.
{"formula": "CrSe3", "space_group": "P2_1/m", "property": "orbital make-up of the electronic states", "method": {"name": "r²SCAN+rVV10, with Löwdin's projections of the states", "program": "our DFT code", "known_error": "In our tests on 61 crystals, our DFT code and VASP agreed within 0.05 eV on a centre and 1 point on a share nine times in ten, but another choice of orbitals often changes a share by 10 to 60% of itself, and typically moves a centre by 0.1 eV, or by 0.3 for an early metal's d and 0.7 for a metal's p."}, "notes": ["Our DFT code projects the states on free atoms' orbitals, made orthogonal by Löwdin's method, and our own script averages over energy, so counts and shares are approximate.", "A shell's centre is the mean energy of the middle 80% of its filled states, over all its element's atoms, and its marks are the means around their 10% and 90% points. Its count includes its share of the bonds, so a formally empty shell has one too.", "Energies are from the valence-band top, and states are counted down to −17 eV. A shell may have gaps between its marks, so its centre is a mean and needn't be a level. Weight in a distant band can pull a mark far out, and the centre too.", "The shares of the highest filled and the lowest empty state are means over any states that are degenerate with them. Those within 0.3 eV can differ, since a flatter band nearby can outweigh that state.", "The rest of the states lies in shells that aren't named, such as most elements' outer s, or in no orbital, as between the atoms. Most metals' empty p shells aren't projected on, so their neighbours' counts and shares take in part of that weight.", "These states are calculated without spin–orbit coupling, which would split Se 4p.", "The remaining notes are on the crystal's structure and ground state.", "r²SCAN+rVV10 can choose the wrong magnetic order, or give one to a crystal that really has none."], "caution": "The crystal's structure or ground state is in some doubt; see the notes after the results.", "structure": {"cell": {"a": 6.919, "b": 3.477, "c": 7.61, "beta": 96.18}, "sites": [["Cr", "2e", 0.2029, 0.25, 0.1419], ["Se", "2e", 0.5377, 0.25, 0.7392], ["Se", "2e", 0.8369, 0.25, 0.0944], ["Se", "2e", 0.8294, 0.25, 0.6175]], "relaxed_in": "r²SCAN+rVV10", "starting_structure": "a calculated one from the Open Quantum Materials Database"}, "values": {"filled_shells": {"Cr 3d": {"electrons_per_atom": 4.9, "centre_eV": -2.69, "lower_mark_eV": -5.9, "upper_mark_eV": -1.3}, "Se 4p": {"electrons_per_atom": 4.3, "centre_eV": -3.66, "lower_mark_eV": -6.3, "upper_mark_eV": -1.4}}, "shares_within_0.3_eV_of_the_valence_band_top_percent": {"Se 4p": 82, "Cr 3d": 17, "the rest": 1}, "shares_within_0.3_eV_of_the_conduction_band_bottom_percent": {"Se 4p": 60, "Cr 3d": 36, "the rest": 4}, "shares_of_the_highest_filled_state_percent": {"Se 4p": 81, "Cr 3d": 18, "the rest": 1}, "shares_of_the_lowest_empty_state_percent": {"Se 4p": 54, "Cr 3d": 43, "the rest": 4}}, "ground_state": {"method": "r²SCAN+rVV10", "program": "our DFT code", "energy_above_hull_meV_per_atom": 106, "magnetic_order": "antiferromagnetic", "kind_of_order_is_decided_in_this_method": false}, "notes_on_the_results": {"notes": ["The remaining notes are on the crystal's structure and ground state.", "The crystal's relaxation moved far from the starting structure.", "Another structure of this formula, one built by analogy with a form of CrTe₃, in space group P2_1/c, lies 102 meV per atom below the crystal.", "The magnetic order is undecided, since the lowest states are too close to rank with confidence.", "Calculated moments can open a gap as narrow as this crystal's in one that is really a metal, as r²SCAN's do in TaSe₂, though a real gap may also be wider."]}, "run_times": {"this_property": ["Our DFT code, r²SCAN+rVV10 single point with density of states (16 atoms, 150 k-points, 512-point k-mesh for the density of states, spin-polarised): 2.2 min on 16 vCPUs (AMD EPYC)."]}}